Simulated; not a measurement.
{"material": "amorphous Zr₈₆Ba₁₄ oxide", "family": "optical oxide films and glasses", "design": {"base": "Zr", "second": "Ba", "second_percent": 14, "third": null, "third_percent": 0, "fourth": null, "fourth_percent": 0}, "nominal_atomic_percent": {"Ba": 4.9, "O": 65.03, "Zr": 30.07}, "method": "One cell of this glass, which learned potentials quenched from the melt and DFT then relaxed. One cell's values scatter about the glass's. Springs kept the hot anions from pairing. So fast a quench leaves more disorder than a real glass has, and the composition may really crystallise or unmix. VASP then calculated the cells in r²SCAN+rVV10 at one k-point, without spin. A cell counts as relaxed if no force is over 0.15 eV/Å. A learned potential proposes how the ions follow a strain or a field, and directions in which it slides are pinned. That can leave one cell's modulus a fifth too high. The moduli are Voigt's averages, an upper bound. Neighbours are counted within 1.32 times the cation's usual distance to its three nearest anions, and their means are over the cations. The mean bond length averages each kind of bond's median. The formation energy is from the elements' crystals and molecules, whose runs had their own cutoff and k-meshes, with no correction. The electrons' responses are plain r²SCAN's. The spectrum is of independent electrons on a finer mesh, with the empty bands raised by HSE06's shift. Tauc's line is fitted where α is 30,000 to 200,000 per cm, and no gap is given where it ends well below the cells' lowest transitions. The index is at 633 nm, from ε∞ in a finite field, with that spectrum's dispersion.", "check_against_measurements": {"summary": "Against measurements on dense films and bulk glasses of oxides and oxynitrides, this method's mean error, and its root-mean-square error in a change, were: density 1% low and 5% (45 cases); Young's modulus 18% low and 21% (29 cases); index 1% high and 3% (34 cases); dielectric constant κ 3% low and 37% (76 cases); Tauc gap 13% low and 23% (31 cases, and 1 with no value). Over amorphous materials of all sorts, they were 1% high and 2% for 50 bond lengths, and 1% high and 13% for 53 coordination numbers. No formation energy or thermal conductivity was compared.", "properties": {"density": {"bar": "met", "least_change_taken_as_resolved": "12%"}, "Young's modulus": {"bar": "missed, with an error in a change of 21% (23% among films), against a bar of 11% and 64% for predicting no change", "least_change_taken_as_resolved": "26%"}, "refractive index": {"bar": "missed, with an error in a change of 4.1% among films, against a bar of 3.5% and 19% for predicting no change", "least_change_taken_as_resolved": "7%"}, "dielectric constant κ": {"bar": "missed, with an error in a change of 37% (45% among films), against a bar of 15% and 90% for predicting no change", "least_change_taken_as_resolved": "57%"}, "Tauc gap": {"bar": "missed, with an error in a change of 23%, against a bar of 9% and 39% for predicting no change", "least_change_taken_as_resolved": "26%"}, "mean bond length": {"bar": "missed, with an error in a change of 2.7% among films, against a bar of 2% and 22% for predicting no change", "least_change_taken_as_resolved": "4%"}, "mean coordination number": {"bar": "missed, with an error in a change of 13% (15% among films), against a bar of 10% and 69% for predicting no change", "least_change_taken_as_resolved": "17%"}}}, "known_limit": "In the comparison with measurements, five of nine films with much La or Zr had a calculated κ of 1.6 to 1.8 times the measured one, though two of LaLuO₃ had a third too little. So a rise in κ that comes from adding either may not be real.", "atoms_in_the_cell": {"Ba": 5, "O": 65, "Zr": 30}, "density_g_per_cm3": 5.275, "youngs_modulus_gpa": 107.141, "mean_coordination": 6.371, "mean_bond_length_angstrom": 2.229, "formation_energy_ev_per_atom": -3.602, "bulk_modulus_gpa": 100.82, "shear_modulus_gpa": 40.495, "failures": [], "structure_from_the_learned_potential": {"cubic_cell_side_angstrom": 11.207, "positions_angstrom": {"Ba": [[0.698, 9.654, 2.637], [2.258, 1.259, 4.395], [3.761, 2.937, 0.393], [5.911, 6.276, 1.52], [4.024, 7.888, 4.498]], "O": [[10.701, 2.149, 10.297], [9.53, 2.718, 1.875], [2.132, 4.939, 9.279], [1.31, 3.392, 1.48], [1.587, 0.544, 0.116], [5.879, 8.898, 2.782], [4.306, 0.287, 1.628], [0.199, 1.011, 2.875], [2.298, 9.847, 9.539], [0.275, 10.637, 5.173], [10.472, 6.542, 6.868], [3.168, 5.741, 6.805], [7.522, 0.543, 8.118], [6.9, 9.349, 5.442], [8.935, 6.327, 4.17], [8.208, 10.114, 2.818], [5.659, 0.517, 4.262], [10.141, 0.998, 7.382], [2.999, 5.451, 3.605], [9.704, 8.738, 4.72], [5.858, 3.326, 1.759], [2.115, 0.299, 7.336], [2.643, 9.948, 4.449], [8.646, 0.316, 5.207], [8.89, 8.951, 7.463], [8.931, 3.193, 8.243], [8.992, 4.354, 5.941], [0.169, 4.96, 4.285], [7.607, 6.241, 7.142], [4.582, 5.274, 10.892], [4.908, 9.521, 10.493], [8.796, 6.91, 9.355], [9.85, 2.432, 4.43], [4.536, 3.515, 8.598], [7.573, 4.082, 3.607], [10.591, 8.321, 0.01], [2.499, 8.973, 0.895], [1.639, 6.195, 0.67], [10.307, 4.997, 10.003], [1.305, 7.687, 6.022], [8.324, 7.69, 1.402], [10.25, 10.795, 9.727], [4.064, 2.915, 3.817], [7.391, 1.453, 2.593], [4.793, 0.659, 6.925], [2.952, 7.253, 9.275], [9.837, 0.013, 1.236], [1.878, 2.084, 9.145], [3.627, 8.954, 6.847], [8.041, 9.261, 9.954], [0.448, 7.432, 9.043], [10.38, 5.343, 1.84], [5.557, 4.355, 5.382], [2.815, 2.908, 6.316], [4.491, 0.794, 9.846], [0.177, 9.776, 7.717], [7.549, 1.733, 10.561], [0.797, 7.263, 3.249], [0.192, 4.439, 7.618], [7.927, 4.901, 0.493], [5.458, 7.101, 8.64], [6.402, 6.829, 4.238], [6.051, 9.667, 8.151], [6.995, 2.148, 5.776], [6.927, 10.695, 0.548]], "Zr": [[6.292, 11.031, 9.791], [8.673, 9.612, 0.708], [1.59, 7.75, 10.765], [7.734, 8.384, 3.924], [7.298, 7.966, 8.304], [6.471, 0.046, 6.186], [1.85, 9.735, 6.257], [7.283, 5.4, 5.288], [9.623, 4.265, 3.506], [1.32, 6.282, 7.586], [9.442, 6.2, 0.293], [9.897, 10.297, 6.224], [9.29, 0.818, 3.148], [6.042, 10.814, 2.446], [6.001, 2.622, 3.908], [4.173, 5.428, 9.042], [10.12, 8.794, 9.111], [8.929, 2.318, 6.24], [3.583, 4.398, 5.267], [9.088, 1.386, 9.209], [10.812, 6.983, 4.863], [3.597, 1.892, 7.901], [0.99, 0.179, 9.063], [0.189, 1.791, 1.056], [0.605, 3.736, 9.394], [7.623, 2.936, 0.997], [1.291, 5.427, 2.489], [4.174, 8.772, 8.695], [3.359, 10.614, 0.102], [9.368, 5.269, 7.975]]}}, "structure_relaxed_by_dft": {"cubic_cell_side_angstrom": 11.2, "positions_angstrom": {"Ba": [[0.687, 9.639, 2.619], [2.252, 1.261, 4.386], [3.757, 2.94, 0.377], [5.91, 6.229, 1.557], [4.018, 7.879, 4.497]], "O": [[10.696, 2.138, 10.284], [9.526, 2.716, 1.879], [2.144, 4.934, 9.275], [1.309, 3.398, 1.47], [1.58, 0.545, 0.126], [5.888, 8.882, 2.78], [4.304, 0.29, 1.637], [0.204, 1.009, 2.876], [2.292, 9.838, 9.534], [0.267, 10.647, 5.163], [10.477, 6.544, 6.869], [3.181, 5.744, 6.788], [7.523, 0.546, 8.097], [6.914, 9.327, 5.444], [8.931, 6.313, 4.167], [8.216, 10.106, 2.816], [5.666, 0.511, 4.27], [10.148, 0.985, 7.391], [2.999, 5.451, 3.579], [9.705, 8.727, 4.72], [5.853, 3.32, 1.756], [2.109, 0.297, 7.337], [2.633, 9.936, 4.429], [8.626, 0.316, 5.215], [8.883, 8.936, 7.454], [8.942, 3.186, 8.248], [8.994, 4.35, 5.943], [0.177, 4.953, 4.288], [7.6, 6.232, 7.146], [4.567, 5.284, 10.891], [4.902, 9.531, 10.473], [8.791, 6.917, 9.355], [9.851, 2.426, 4.435], [4.547, 3.515, 8.6], [7.568, 4.075, 3.601], [10.592, 8.325, 0.011], [2.507, 8.974, 0.898], [1.602, 6.2, 0.652], [10.298, 4.996, 9.993], [1.31, 7.692, 6.01], [8.332, 7.69, 1.407], [10.233, 10.778, 9.73], [4.056, 2.908, 3.81], [7.387, 1.446, 2.59], [4.783, 0.665, 6.92], [2.932, 7.253, 9.236], [9.83, 0.028, 1.237], [1.878, 2.087, 9.143], [3.633, 8.971, 6.822], [8.02, 9.263, 9.945], [0.44, 7.423, 9.036], [10.366, 5.338, 1.845], [5.548, 4.343, 5.368], [2.806, 2.905, 6.31], [4.484, 0.804, 9.849], [0.172, 9.764, 7.71], [7.534, 1.711, 10.552], [0.791, 7.26, 3.248], [0.204, 4.441, 7.611], [7.934, 4.887, 0.498], [5.444, 7.114, 8.636], [6.399, 6.811, 4.246], [6.041, 9.68, 8.129], [6.992, 2.158, 5.784], [6.918, 10.686, 0.556]], "Zr": [[6.289, 11.035, 9.792], [8.674, 9.617, 0.705], [1.582, 7.764, 10.748], [7.739, 8.357, 3.911], [7.287, 7.97, 8.295], [6.468, 0.026, 6.202], [1.844, 9.732, 6.242], [7.276, 5.382, 5.297], [9.619, 4.264, 3.513], [1.339, 6.281, 7.59], [9.441, 6.198, 0.29], [9.886, 10.286, 6.222], [9.289, 0.816, 3.16], [6.041, 10.805, 2.456], [5.998, 2.613, 3.911], [4.185, 5.433, 9.031], [10.108, 8.779, 9.1], [8.923, 2.308, 6.247], [3.575, 4.394, 5.248], [9.085, 1.37, 9.208], [10.809, 6.975, 4.869], [3.591, 1.9, 7.893], [0.98, 0.185, 9.058], [0.178, 1.795, 1.06], [0.609, 3.739, 9.392], [7.617, 2.925, 0.995], [1.284, 5.426, 2.472], [4.164, 8.786, 8.674], [3.355, 10.619, 0.105], [9.363, 5.261, 7.969]]}}, "run_times": ["melt and quench on the learned potential PET-MAD-S 1.6 (with VASP's single points, to correct its pressure), 6 runs (100 atoms): 6,893 to 9,572 s each on 4 vCPUs (AMD EPYC).", "r²SCAN+rVV10 relaxation in VASP, 6 runs (100 atoms): 499 to 1,782 s each on 16 vCPUs (AMD EPYC, Intel Xeon).", "r²SCAN response to a field in VASP, 4 runs (100 atoms): 2,484 to 2,811 s each on 16 vCPUs (AMD EPYC).", "r²SCAN+rVV10 force constants in VASP, 4 runs (100 atoms): 544 to 877 s each on 16 vCPUs (AMD EPYC, Intel Xeon).", "r²SCAN+rVV10 elastic constants in VASP, 6 runs (100 atoms): 800 to 1,461 s each on 16 vCPUs (AMD EPYC, Intel Xeon).", "HSE06 levels in VASP, 4 runs (100 atoms): 276 to 502 s each on 16 vCPUs (AMD EPYC, Intel Xeon).", "r²SCAN optical spectrum in VASP, 4 runs (100 atoms): 848 to 1,256 s each on 16 vCPUs (AMD EPYC)."]}